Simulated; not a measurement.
{"formula": "Mg3PdGa12", "space_group": "P4/mmm", "property": "optical response and colour of a metal", "method": {"name": "r²SCAN", "program": "dft", "known_error": "In our tests on 21 metals, its reflectance near 633 nm missed the measured one by 4 percentage points in the median, but by 19 to 28 in copper, TiN and AuAl₂, and in an earlier test by 38 in VN."}, "notes": ["The spectrum is that of independent particles, without local fields or spin–orbit coupling. The free electrons' damping isn't calculated, but taken as 0.1 eV. The transitions between bands are smeared by 0.1 eV, and their lifetimes, which would smooth peaks and dips, are left out.", "A reflectance is a flat surface's at normal incidence, and the colour is that of its mirror reflection in daylight. They and ε are means over polarisations. The film is free-standing and has that mean ε, and the sunlight is AM1.5G. The sphere is far smaller than the wavelength, and a value for a range is a mean over photon energy.", "The lowest plasmon is taken as the first energy at which ε₁ rises through zero with an ε₂ under 2, or under 5 if that zero is sharp. The strongest peak of energy loss can lie far higher. Over 8 eV ε₁ often grazes zero, so the plasmon can be many eV wide, and another zero could have counted. Its energy hasn't been tested against measurement."], "values": {"unscreened_plasma_energy_of_free_electrons_eV": 8.03, "least_unscreened_plasma_energy_over_polarisations_eV": 7.43, "polarisation_of_plasmon_and_onset": "across c", "lowest_plasmon_eV": 13.71, "interband_onset_eV": null, "reflectance_percent": {"450 nm": 83, "550 nm": 84, "633 nm": 86, "650 nm": 87}, "permittivity_at_633_nm": {"ε1": -40, "ε2": 22}, "interband_ε2": {"0.5 eV": 172, "0.75 eV": 130, "1 eV": 101, "1.25 eV": 64, "1.5 eV": 40, "2 eV": 21, "3 eV": 9.6, "5 eV": 3.2}, "plasmonic_quality_−ε1/ε2_at_633_nm": 1.8, "colour_CIELAB": {"L*": 94, "a*": 1, "b*": 1, "C*": 1}, "sunlight_absorbed_by_an_opaque_piece_percent": 14, "daylight_through_a_10_nm_film_percent": 12, "width_of_hyperbolic_range_eV": 0.0, "absorption_of_a_small_sphere_in_water_um2_per_um3": {"400 to 700 nm": 5.2, "700 to 1350 nm": 1.1}, "mean_interband_ε2_from_800_to_2500_nm": 97}, "structure": {"cell": {"a": 4.109, "c": 16.421}, "sites": [["Mg", "1a", 0, 0, 0], ["Mg", "2g", 0, 0, 0.2556], ["Pd", "1b", 0, 0, 0.5], ["Ga", "1c", 0.5, 0.5, 0], ["Ga", "1d", 0.5, 0.5, 0.5], ["Ga", "2h", 0.5, 0.5, 0.2565], ["Ga", "4i", 0, 0.5, 0.1275], ["Ga", "4i", 0, 0.5, 0.3857]], "relaxed_in": "r²SCAN", "starting_structure": "a calculated one from the Alexandria database"}, "ground_state": {"method": "r²SCAN", "program": "dft", "energy_above_hull_meV_per_atom": 113, "magnetic_order": "none"}, "notes_on_the_results": {"notes": ["The free electrons' plasma energy is 8.03 eV (8.3 across c and 7.4 along c). The plasmon is given for light polarised across c, where the crystal conducts best. With the transitions between bands, the lowest plasmon lies at 13.71 eV, where that polarisation's ε₁ rises through zero and ε₂, with the free electrons' part, is 0.14.", "For light polarised across c, the ε₂ of the transitions between bands is already over 1 at 0.3 eV, the lowest energy that is looked at, so no onset is given. A clear window, in which it stays under 1 just above the plasmon, is looked for only where the plasmon lies under 5 eV.", "The absorption of a small sphere of it in water has no strong, clear peak between 0.5 and 5 eV, but rises to 61 μm² per μm³ by 5 eV. The sphere's plasmon needs ε₁ near −3.5 and a small ε₂."]}, "run_times": {"this_property": ["r²SCAN single point with independent-particle optics (16 atoms, 256 k-points, 128-point k-mesh for the optics, 194 bands, k·p interpolation between the k-points): 4.6 min on 4 vCPUs (Intel Xeon)."]}}